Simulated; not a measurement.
{"formula": "Sr2GeI6", "space_group": "R-3m", "property": "relaxed structure and formation energy", "method": {"name": "r²SCAN+rVV10", "program": "our DFT code", "known_error": "On layered crystals in our tests, it missed measured formation enthalpies by 0.08 eV per atom and volumes by 1.9% on average. Its competing phases and elements may have used any of our builds. Put on one zero, their energies agreed within 0.13 meV per atom in nine of ten, but about one magnetic run in fifty ended in another state."}, "notes": ["A learned potential took the relaxation's first steps, and DFT finished it. No distortion of lower symmetry was looked for, except any that an order of spins or orbitals brings, so the crystal may be unstable against one.", "The values with spin–orbit coupling rest on a further run, with no atom moved. All the others leave it out. In our tests on six compounds, our DFT code and VASP differed by 0.01 eV per atom on average in the coupling's effect on the formation energy.", "The hull is built from a list of measured and predicted phases of these elements, in the same method. Most of those were relaxed by a learned potential and then loosely by DFT, which in a few left the potential's cell as it was.", "A label such as I1 counts that element's sites, in the structure's order.", "Through its 6 I, Sr shares edges with 6 Sr. Through its 6 I, Ge shares edges with 6 Ge.", "Our list of phases has no other structure of this formula, so none was compared.", "The gap of a halide in r²SCAN+rVV10 is typically 25 to 35% too narrow, by our tests."], "values": {"formation_energy_eV_per_atom": -1.361, "energy_above_hull_meV_per_atom": 37, "cohesive_energy_eV_per_atom": 3.21, "band_gap_eV": 1.91, "gap_is_direct": false, "least_direct_gap_eV": 2.33, "density_g_per_cm3": 4.46, "volume_Å3_per_atom": 41.74, "magnetic_order": "none", "formation_energy_with_spin_orbit_eV_per_atom": -1.345, "band_gap_with_spin_orbit_eV": 1.84, "least_direct_gap_with_spin_orbit_eV": 2.1, "dimensions_of_bonding": 2, "is_polar": false, "nearest_neighbours_Å": {"Ge–I": 3.08, "Sr–I": 3.25}, "neighbours": {"Sr": "6 I at 3.25 Å [SrI₆ octahedron]", "Ge": "6 I at 3.08 Å [GeI₆ octahedron, angles 85 to 95°]", "I1": "3 Sr at 3.25 Å", "I2": "3 Sr at 3.25 Å", "I3": "3 Ge at 3.08 Å"}, "lowest_mixture_of_other_formulas": [{"formula": "SrI2", "space_group": "Pnma", "share_of_atoms": 0.667, "formation_energy_eV_per_atom": -1.944, "structure_is_from": "the Materials Project"}, {"formula": "GeI2", "space_group": "R-3m", "share_of_atoms": 0.333, "formation_energy_eV_per_atom": -0.307, "structure_is_from": "the Materials Project"}], "energy_above_that_mixture_meV_per_atom": 37}, "structure": {"cell": {"a": 4.546, "c": 62.953}, "sites": [["Sr", "6c", 0, 0, 0.4426], ["Ge", "3a", 0, 0, 0], ["I", "6c", 0, 0, 0.0789], ["I", "6c", 0, 0, 0.1937], ["I", "6c", 0, 0, 0.3079]], "relaxed_in": "r²SCAN+rVV10", "before_relaxation": {"source": "a calculated one, made by putting other elements into a structure from the Materials Project or the Crystallography Open Database and relaxing it with the learned potential PET-OMat", "space_group": "R-3m", "cell": {"a": 4.656, "c": 68.155}, "sites": [["Sr", "6c", 0, 0, 0.4411], ["Ge", "3a", 0, 0, 0], ["I", "6c", 0, 0, 0.0802], ["I", "6c", 0, 0, 0.1978], ["I", "6c", 0, 0, 0.3101]]}}, "notes_on_the_results": {"notes": ["The strongest bonds, judged by their lengths, form layers, and the shortest contact between those is I–I at 4.27 Å.", "The formation energy is relative to fcc Sr (ferromagnetic in r²SCAN+rVV10, unlike the real metal; the moments lower that metal by about 8 meV per Sr atom), diamond Ge and solid I₂.", "No moments survive from a start with parallel spins.", "The band gap is indirect, from a point near k = (0.33, 0.33, 0) to the zone-boundary point k = (0, 0, 1.5). The least direct gap lies at the zone-boundary point k = (0, 0, 1.5). Here k is in the reciprocal axes of the conventional cell."]}, "run_times": {"relaxation_and_ground_state": ["The learned potential PET-MAD, first guess at the structure, which DFT may not use (9 atoms): 14 s on 4 vCPUs (AMD EPYC).", "Our DFT code, r²SCAN+rVV10 single point, 2 runs (9 atoms, 25 k-points): 9 s and 20 s (spin-polarised) on 4 vCPUs (Intel Xeon).", "Our DFT code, r²SCAN+rVV10 relaxation (9 atoms, 25 k-points, 6 steps): 22 s on 4 vCPUs (Intel Xeon).", "Our DFT code, r²SCAN+rVV10 relaxation (9 atoms, 128 k-points, 2 steps): 7 s on 16 vCPUs (Intel Xeon).", "Our DFT code, r²SCAN+rVV10 single point with band energies, 3 runs (9 atoms, 25 k-points): from 15 s (bands at 18 k-points) to 30 s (bands at 40 k-points) on 4 vCPUs (Intel Xeon), summing to 61 s.", "Our DFT code, r²SCAN+rVV10+SOC single point with band energies (9 atoms, 25 k-points, bands at 10 k-points): 14 s on 16 vCPUs (Intel Xeon).", "Together these used 14 vCPU-minutes."]}}